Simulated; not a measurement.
{"formula": "PON", "space_group": "P1", "property": "band gap", "method": {"name": "HSE06, without phonons or spin–orbit coupling, but for the values that name the coupling", "program": "dft"}, "values": {"band_gap_eV": 6.67, "gap_type": "direct", "valence_top_at": "Γ", "conduction_bottom_at": "Γ", "least_direct_gap_eV": 6.67, "band_gap_with_spin_orbit_eV": 6.67}, "structure": {"cell": {"a": 4.495, "b": 7.016, "c": 9.491, "alpha": 90.87, "beta": 90.08, "gamma": 90.71}, "sites": [["P", "1a", 0, 0, 0], ["P", "1a", 0.0004, 0.2319, 0.2518], ["P", "1a", 0.0097, 0.2292, 0.7524], ["P", "1a", 0.0294, 0.9936, 0.4983], ["P", "1a", 0.4968, 0.737, 0.5064], ["P", "1a", 0.5001, 0.7232, 0.9985], ["P", "1a", 0.5014, 0.5092, 0.2514], ["P", "1a", 0.5085, 0.5038, 0.7441], ["O", "1a", 0.2502, 0.3684, 0.1871], ["O", "1a", 0.2499, 0.863, 0.0583], ["O", "1a", 0.2562, 0.3567, 0.6831], ["O", "1a", 0.7488, 0.8628, 0.9348], ["O", "1a", 0.751, 0.3584, 0.8071], ["O", "1a", 0.7498, 0.3699, 0.3104], ["O", "1a", 0.7579, 0.8719, 0.4406], ["O", "1a", 0.8681, 0.1217, 0.6227], ["N", "1a", 0.1397, 0.11, 0.872], ["N", "1a", 0.1406, 0.1293, 0.38], ["N", "1a", 0.2649, 0.8761, 0.5781], ["N", "1a", 0.3602, 0.6068, 0.8724], ["N", "1a", 0.3623, 0.6219, 0.3759], ["N", "1a", 0.6435, 0.6173, 0.1238], ["N", "1a", 0.6573, 0.607, 0.6198], ["N", "1a", 0.8628, 0.1131, 0.1256]], "relaxed_in": "r²SCAN", "starting_structure": "a calculated one from the Alexandria database"}, "ground_state": {"method": "r²SCAN", "program": "dft", "energy_above_hull_meV_per_atom": 17, "band_gap_eV": 5.74, "magnetic_order": "none"}, "notes_on_the_results": {"notes": ["Spin–orbit coupling doesn't change the gap in r²SCAN on this structure, and so is taken not to change HSE06's.", "The remaining notes are on the crystal's structure and ground state.", "The crystal lies 17 meV per atom above another structure of this formula, one from the Materials Project in space group I2_12_12_1."], "on_the_method": {"known_error": "In our tests on 19 crystals other than halides to which it gave over 6 eV, HSE06 missed the measured gap, mostly an edge of absorption, by 0.65 eV on average, and was usually too narrow."}}, "run_times": {"this_property": ["HSE06 single point with band energies (24 atoms, 20 k-points, bands at 6 k-points): 21 s on 16 vCPUs (AMD EPYC).", "r²SCAN+SOC single point with band energies (24 atoms, 36 k-points, with a search for the band edges over many further k-points): 77 s on 16 vCPUs (AMD EPYC).", "Together these used 26 vCPU-minutes.", "Of these, the runs added for a study of the band edges with spin–orbit coupling (methods run: r²SCAN+SOC) used 21 vCPU-minutes.", "A calculation may also rest on runs that weren't added for it."]}}